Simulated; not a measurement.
{"material": "amorphous DyGaO₃ on GaN", "family": "amorphous insulators on GaN and silicon carbide", "design": {"channel": "GaN", "host": "Dy", "guest": "Ga", "share": 0.5, "nitrogen": 0}, "what": "one cell of amorphous DyGaO₃", "formula": "Dy22Ga22O66", "method": "Quenched from the melt with the learned potential PET-MAD, which also gave the vibrations, and relaxed with its cell in r²SCAN (our DFT code). The gap with vibrations is from one snapshot, so its difference from the gap at rest is noisy. A gap is at Γ. It passes over one filled level for every 20 anions, and up to as many empty ones that are spread over fewer than ten atoms. The optical permittivity is from r²SCAN in VASP.", "check_against_measurements": {"summary": "Barriers for holes were compared with 18 photoemission values from three groups, mostly of simple oxides on GaN. A change of insulator within one group's values was 0.63 eV off, against 1.03 eV for predicting no change, but among the metal oxides alone it was hardly better than predicting no change. Barriers for electrons failed the same check (1.6 eV off, no better than no change), and oxynitrides, the interface's own dipole and the other properties are unchecked.", "properties": {"barrier for holes": {"bar": "missed, with an error in a change of 0.63 eV, where 0.5 was allowed and predicting no change gives 1.03", "least_change_taken_as_resolved": "0.65 eV"}}, "failed": {"barrier for electrons": "an error in a change of 1.63 eV, against a bar of 0.50 and 1.60 for predicting no change"}}, "known_limit": "Against 12 measured cases on GaN and SiC, ten of this method's conduction edges were within about 0.8 eV, as often high as low. MgO's was about 3 eV too low, and that of an oxide of Al and Ti 1.5 eV too high. So a change in the barrier for electrons between insulators was no better than predicting none. Where our DFT code holds a lanthanide's 4f shell in the core, it uses pslibrary's PAW files with an added f projector. That projector was set by agreement with VASP, so a repeat in VASP isn't wholly independent.", "caveats": ["The learned potential treated Dy as Y. DFT has Dy with its 4f shell in the core, so the edges leave out any 4f levels.", "By our own rule, a cell is partly crystallised if its cations' strongest Bragg peak is over half a perfect crystal's. Glassy ones have 0.15 to 0.4 of it, and some lie between.", "The hybrid's gaps of these glasses can miss those of real films by about 2 eV either way. Silica's is 9.9 eV against a measured 8.9 (Afanas'ev and Stesmans, 2000), and MgO's barriers on GaN are 2.3 eV for holes and 0.1 for electrons, against a measured 1.2 and 2.8 (Supardan and colleagues, 2019)."], "quench_ps": 13.8, "partly_crystallised": false, "density_g_cm3": 6.749, "optical_permittivity_zz": 3.565, "gap_ev": {"r2scan": 3.49, "hse06": 4.557, "dielectric_dependent_pbe0": 5.58, "dielectric_dependent_pbe0_with_vibrations": 5.281}, "cations": {"Dy": {"anions_around": 6.455, "median_bond_angstrom": 2.306}, "Ga": {"anions_around": 4.273, "median_bond_angstrom": 1.873}}, "largest_force_left_ev_angstrom": 0.029, "structure_from_learned_potential": {"lattice_angstrom": [[11.553, 0.0, 0.0], [0.0, 11.553, 0.0], [0.0, 0.0, 11.553]], "sites_fractional": [["O", 0.5931, 0.4518, 0.6503], ["Ga", 0.9492, 0.3958, 0.0968], ["O", 0.2087, 0.1959, 0.9906], ["O", 0.6812, 0.9516, 0.1027], ["O", 0.6199, 0.7578, 0.4635], ["Ga", 0.1181, 0.611, 0.4041], ["Ga", 0.7626, 0.2401, 0.9485], ["Ga", 0.1866, 0.8946, 0.877], ["Dy", 0.1596, 0.8757, 0.5664], ["O", 0.3601, 0.852, 0.5845], ["Dy", 0.7657, 0.8826, 0.5759], ["O", 0.4999, 0.9541, 0.3918], ["O", 0.6606, 0.2907, 0.4398], ["O", 0.9164, 0.5585, 0.0834], ["O", 0.5625, 0.0559, 0.8648], ["O", 0.2018, 0.7981, 0.7432], ["Dy", 0.8333, 0.9137, 0.9855], ["O", 0.6662, 0.4749, 0.106], ["Ga", 0.1899, 0.22, 0.1466], ["O", 0.178, 0.6967, 0.5234], ["Dy", 0.6376, 0.8354, 0.2594], ["Dy", 0.0646, 0.6285, 0.9554], ["Dy", 0.022, 0.1764, 0.9218], ["O", 0.2595, 0.5498, 0.8578], ["O", 0.9382, 0.1599, 0.7477], ["O", 0.6779, 0.7873, 0.9228], ["O", 0.53, 0.6701, 0.2618], ["Dy", 0.2907, 0.2236, 0.5981], ["O", 0.4261, 0.0872, 0.0733], ["O", 0.0519, 0.4917, 0.3015], ["Ga", 0.148, 0.1233, 0.3932], ["Dy", 0.6903, 0.3424, 0.2516], ["O", 0.5816, 0.8865, 0.6561], ["O", 0.8949, 0.3297, 0.9631], ["O", 0.771, 0.5557, 0.8229], ["Ga", 0.1672, 0.4976, 0.1896], ["O", 0.8197, 0.9213, 0.7813], ["Dy", 0.9016, 0.5542, 0.6686], ["O", 0.8973, 0.1929, 0.4844], ["O", 0.1686, 0.6449, 0.1298], ["Dy", 0.9818, 0.3611, 0.4282], ["O", 0.1348, 0.8069, 0.9936], ["O", 0.3937, 0.5592, 0.0539], ["O", 0.3299, 0.963, 0.8739], ["Ga", 0.4075, 0.602, 0.8904], ["Dy", 0.355, 0.6946, 0.1943], ["Dy", 0.7476, 0.6212, 0.014], ["Dy", 0.3817, 0.9923, 0.2396], ["O", 0.5423, 0.5113, 0.8971], ["O", 0.5047, 0.4996, 0.4526], ["O", 0.206, 0.0565, 0.5229], ["Ga", 0.5142, 0.4526, 0.0628], ["O", 0.0174, 0.0449, 0.3332], ["Dy", 0.3549, 0.3909, 0.3589], ["Ga", 0.4467, 0.5034, 0.6031], ["O", 0.8101, 0.7162, 0.6523], ["O", 0.2651, 0.5635, 0.3237], ["O", 0.6879, 0.081, 0.6041], ["Ga", 0.5707, 0.0385, 0.71], ["O", 0.9693, 0.9518, 0.1149], ["O", 0.7658, 0.9482, 0.3959], ["O", 0.8463, 0.1051, 0.977], ["O", 0.0151, 0.7168, 0.3286], ["Ga", 0.6904, 0.0933, 0.1627], ["Dy", 0.2648, 0.3833, 0.9466], ["O", 0.8985, 0.735, 0.9231], ["O", 0.2587, 0.8511, 0.259], ["O", 0.0282, 0.2207, 0.1321], ["O", 0.8252, 0.4045, 0.5798], ["O", 0.4509, 0.1284, 0.6523], ["Ga", 0.5912, 0.6176, 0.3916], ["O", 0.0451, 0.5616, 0.7777], ["Dy", 0.5504, 0.1361, 0.4594], ["Ga", 0.9584, 0.0898, 0.1848], ["O", 0.4417, 0.3148, 0.9939], ["O", 0.2553, 0.3587, 0.19], ["Ga", 0.4915, 0.2233, 0.1227], ["O", 0.4284, 0.7568, 0.8718], ["O", 0.3955, 0.2287, 0.4378], ["O", 0.0686, 0.0001, 0.8442], ["Ga", 0.6539, 0.4508, 0.8009], ["Ga", 0.8689, 0.0659, 0.3992], ["O", 0.6622, 0.2296, 0.0769], ["O", 0.7682, 0.7247, 0.1816], ["Dy", 0.3813, 0.1412, 0.8818], ["O", 0.4702, 0.8513, 0.1443], ["Ga", 0.6784, 0.4288, 0.5122], ["O", 0.8172, 0.1365, 0.2492], ["O", 0.1494, 0.2771, 0.4374], ["O", 0.3955, 0.6256, 0.6873], ["O", 0.9679, 0.9341, 0.5888], ["O", 0.312, 0.4243, 0.5744], ["Dy", 0.5171, 0.9008, 0.9675], ["Dy", 0.8, 0.2255, 0.6461], ["Ga", 0.5009, 0.8563, 0.518], ["Dy", 0.1954, 0.5676, 0.6654], ["O", 0.273, 0.2722, 0.7864], ["Dy", 0.0937, 0.8209, 0.1854], ["O", 0.701, 0.2968, 0.8123], ["Ga", 0.7872, 0.7536, 0.8047], ["O", 0.0406, 0.5147, 0.5308], ["O", 0.1015, 0.4354, 0.0419], ["O", 0.4937, 0.3626, 0.2129], ["Ga", 0.954, 0.9992, 0.732], ["Dy", 0.8792, 0.5975, 0.2675], ["O", 0.8725, 0.3863, 0.2428], ["O", 0.2307, 0.1121, 0.2539], ["Ga", 0.3657, 0.7849, 0.7276], ["O", 0.7263, 0.527, 0.3875], ["O", 0.5672, 0.1396, 0.2573]]}, "structure_after_r2scan": {"lattice_angstrom": [[11.545, 0.071, 0.087], [0.071, 11.621, -0.274], [0.087, -0.274, 11.314]], "sites_fractional": [["O", 0.5917, 0.4429, 0.6493], ["Ga", 0.9506, 0.4034, 0.0932], ["O", 0.2133, 0.1937, 0.9856], ["O", 0.6815, 0.9489, 0.1024], ["O", 0.6238, 0.7615, 0.4613], ["Ga", 0.116, 0.6114, 0.4039], ["Ga", 0.7651, 0.2353, 0.9496], ["Ga", 0.1769, 0.893, 0.8805], ["Dy", 0.1674, 0.8744, 0.5647], ["O", 0.3639, 0.849, 0.5968], ["Dy", 0.7705, 0.8814, 0.5698], ["O", 0.5, 0.9559, 0.4005], ["O", 0.6648, 0.2899, 0.433], ["O", 0.9168, 0.5636, 0.0805], ["O", 0.562, 0.0582, 0.8697], ["O", 0.1934, 0.7885, 0.7456], ["Dy", 0.8358, 0.9146, 0.9833], ["O", 0.6651, 0.4733, 0.098], ["Ga", 0.1923, 0.2178, 0.1455], ["O", 0.1838, 0.6965, 0.5215], ["Dy", 0.6327, 0.8368, 0.2622], ["Dy", 0.0683, 0.6311, 0.9567], ["Dy", 0.0286, 0.1853, 0.9182], ["O", 0.2529, 0.551, 0.8631], ["O", 0.9408, 0.1587, 0.7453], ["O", 0.6766, 0.7864, 0.9225], ["O", 0.5247, 0.672, 0.2621], ["Dy", 0.2899, 0.2253, 0.5935], ["O", 0.4211, 0.0805, 0.071], ["O", 0.0521, 0.4926, 0.2963], ["Ga", 0.141, 0.1214, 0.3929], ["Dy", 0.6918, 0.3468, 0.2461], ["O", 0.5913, 0.8937, 0.6591], ["O", 0.8942, 0.3285, 0.9609], ["O", 0.7677, 0.5458, 0.8207], ["Ga", 0.173, 0.4998, 0.1871], ["O", 0.8179, 0.9242, 0.7794], ["Dy", 0.9009, 0.5552, 0.6714], ["O", 0.9076, 0.193, 0.4804], ["O", 0.1636, 0.6487, 0.1358], ["Dy", 0.9829, 0.3638, 0.4222], ["O", 0.1392, 0.81, 0.003], ["O", 0.3848, 0.5483, 0.0564], ["O", 0.325, 0.9529, 0.8499], ["Ga", 0.4034, 0.6013, 0.8856], ["Dy", 0.3518, 0.6984, 0.1936], ["Dy", 0.7487, 0.6214, 0.0115], ["Dy", 0.3811, 0.9966, 0.2494], ["O", 0.5335, 0.5034, 0.8942], ["O", 0.502, 0.5056, 0.4532], ["O", 0.2081, 0.0557, 0.5181], ["Ga", 0.5118, 0.4479, 0.0603], ["O", 0.0174, 0.04, 0.3236], ["Dy", 0.3565, 0.3928, 0.3591], ["Ga", 0.4472, 0.5044, 0.6083], ["O", 0.8066, 0.7143, 0.6461], ["O", 0.2669, 0.5637, 0.3208], ["O", 0.6958, 0.0859, 0.6032], ["Ga", 0.5797, 0.0475, 0.7119], ["O", 0.9631, 0.9442, 0.117], ["O", 0.7658, 0.9509, 0.3904], ["O", 0.8558, 0.1061, 0.9838], ["O", 0.0107, 0.7194, 0.3377], ["Ga", 0.6891, 0.0912, 0.1668], ["Dy", 0.2702, 0.3847, 0.9476], ["O", 0.8987, 0.7344, 0.914], ["O", 0.2564, 0.8561, 0.2734], ["O", 0.0307, 0.2192, 0.1311], ["O", 0.8293, 0.4051, 0.5747], ["O", 0.4545, 0.1303, 0.6536], ["Ga", 0.5888, 0.6189, 0.3899], ["O", 0.045, 0.5546, 0.7785], ["Dy", 0.5545, 0.1388, 0.4612], ["Ga", 0.955, 0.0911, 0.1725], ["O", 0.4448, 0.305, 0.9892], ["O", 0.2576, 0.3572, 0.1857], ["Ga", 0.4904, 0.2173, 0.1192], ["O", 0.4227, 0.757, 0.8925], ["O", 0.3998, 0.2309, 0.4353], ["O", 0.0619, 0.9992, 0.8512], ["Ga", 0.6521, 0.4418, 0.802], ["Ga", 0.8689, 0.0667, 0.3928], ["O", 0.6624, 0.2233, 0.079], ["O", 0.7639, 0.7209, 0.1864], ["Dy", 0.3781, 0.1364, 0.8748], ["O", 0.4686, 0.8535, 0.1495], ["Ga", 0.6817, 0.4288, 0.5098], ["O", 0.8161, 0.1409, 0.2495], ["O", 0.1481, 0.2765, 0.439], ["O", 0.3981, 0.6276, 0.7024], ["O", 0.9734, 0.9272, 0.5868], ["O", 0.3119, 0.4273, 0.5764], ["Dy", 0.5206, 0.904, 0.9728], ["Dy", 0.8076, 0.229, 0.6432], ["Ga", 0.5033, 0.8602, 0.5261], ["Dy", 0.1961, 0.5758, 0.6678], ["O", 0.272, 0.2709, 0.7849], ["Dy", 0.0898, 0.8272, 0.1996], ["O", 0.7015, 0.2896, 0.8135], ["Ga", 0.7834, 0.7594, 0.7999], ["O", 0.0403, 0.5189, 0.5284], ["O", 0.1024, 0.4343, 0.0378], ["O", 0.4952, 0.3604, 0.2122], ["Ga", 0.9531, 0.9989, 0.7318], ["Dy", 0.8775, 0.6008, 0.271], ["O", 0.8725, 0.3915, 0.2385], ["O", 0.2287, 0.1124, 0.2515], ["Ga", 0.3602, 0.7999, 0.7489], ["O", 0.7235, 0.5265, 0.3857], ["O", 0.5587, 0.1315, 0.2566]]}, "run_times": ["r²SCAN and HSE06 on the channel's crystal in our DFT code (4 atoms): 11 s on 16 vCPUs (Intel Xeon).", "melt, quench and vibrations of the glass with PET-MAD, 6 runs (110 atoms): 1,610 to 2,680 s each on 4 vCPUs (AMD EPYC).", "r²SCAN relaxation of the glass in our DFT code, 6 runs (110 atoms): 219 to 532 s each on 16 vCPUs (Intel Xeon).", "levels of the glass in our DFT code, once with HSE06 and twice with dielectric-dependent PBE0, 6 runs (110 atoms): 431 to 652 s each on 16 vCPUs (Intel Xeon).", "melt and quench of the insulator on the channel with PET-MAD, 10 runs (292 atoms): 1,109 to 2,661 s each on 16 vCPUs (AMD EPYC).", "r²SCAN relaxation of the stack in our DFT code, 10 runs (382 atoms): 568 to 972 s each on 16 vCPUs (Intel Xeon)."]}